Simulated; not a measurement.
{"title": "Selective deposition: H₂ [hydrogen] on what Mo(CO)₆ [hexacarbonylmolybdenum] leaves on amorphous HfO₂ with 6.7 OH per nm²", "notation": "A star marks what is bound to the surface. CO is carbonyl. Where an atom is called the face's, it may be the fragment's.", "series": [{"series": "Selective deposition: H₂ [hydrogen] on what Mo(CO)₆ [hexacarbonylmolybdenum] leaves on each surface", "what_changes": "the surface"}, {"series": "Selective deposition: H₂ [hydrogen] on what each precursor leaves on amorphous HfO₂ with 6.7 OH per nm²", "what_changes": "the precursor"}, {"series": "Selective deposition: each co-reactant on what Mo(CO)₆ [hexacarbonylmolybdenum] leaves on amorphous HfO₂ with 6.7 OH per nm²", "what_changes": "the co-reactant"}], "method": {"slab": "The slab was cut from a glass that the learned potential PET-MAD-S 1.6 quenched from the melt, and that r²SCAN+rVV10 relaxed to zero stress. Its lower part is held, and carries three split water molecules. That potential placed the water, and annealed the slab, and r²SCAN+rVV10 then chose among several forms. It carries the product of the fastest first reaction that was found, Mo(CO)₆ → Mo(CO)₅* + CO. For this record DFT relaxed all but the 49 held atoms of the slab's 116 (Hf₂₈MoC₅H₁₄O₆₈), in a periodic cell of 11.05 by 10.82 Å at 92° (1.19 nm²) that is 30 Å high.", "dft": "Plane-wave PAW DFT, with a cutoff of 540 eV (around which the plane waves fade out), the Γ point alone, Gaussian smearing of 0.01 eV and a dipole correction. Each gas is one molecule in a box, at the same cutoff. Structures were converged on r²SCAN+rVV10's own forces, to 0.03 eV/Å unless a doubt says otherwise, by our optimiser, in which a learned potential only chooses the next point. Each energy is then a single point with a search for lower electronic states, magnetic ones included. The values in HSE06-D3(BJ), optB88-vdW, rev-vdW-DF2 and ωB97M-V are such single points on r²SCAN+rVV10's structures, and not those methods' own minima or saddles.", "search_for_poses": "The bound state is the lowest unreacted one that the searches for reactions met, so only places near the reacting sites were tried.", "search_for_reactions": "The sorts of reaction were chosen by rule, from the molecule's groups and the face's sites. Each was searched with the potential PET-MAD (PET-MAD-S 1.6, learned from r²SCAN without spin), with D3(BJ) added, from many docked starts at a few sites of each kind, by climbing from half-made bonds and by driving them. A second search with a learned potential proposed further paths. DFT followed the likeliest paths of the likeliest sorts, going by their tops and by how firmly their products are held. A product is its own path's, and a lower one may lie at another site. A saddle has a negative curvature in DFT, and was followed down on both sides. No barrier was searched for between the gas, the bound state and a path's own start. A lower path, or another reaction altogether, may exist.", "warnings": "The optimiser's points go through the program's interface for dynamics, which can warn of a trajectory's energy whenever the search jumps to an unrelated structure. A real change of electronic state at a given structure shows against its single point, and is then listed as a doubt.", "states": "All of these are r²SCAN+rVV10's, unless a key names another method. An atom's number is its place in the cell, and a bonded neighbour is any atom within about 1.3 times the sum of the covalent radii, which at a saddle can be a mere contact. Energies count from the surface before the step, with any arriving gas far away. An imaginary wavenumber is from DFT's curvature along a direction that the optimiser's model gave, so its size is a lower limit. A slab's gap and edges are those of the whole thin slab at its k-points, surface states and underside included, so they aren't the material's own. Where a molecule has no bound empty level, its LUMO is a state of its box. The dipole is the whole cell's, and is positive where its positive end is on top. Lists of vibrations hold the other atoms still, and so can give a smaller imaginary one. Positions are those of the molecule and the atoms that hold it, with the vacuum along +z."}, "known_errors": ["This method's transition states missed our check against measurements: r²SCAN+rVV10 put 18 of 19, mostly of small molecules on silicon and metals, lower against the gas than experiments do, and was off by 0.38 eV on average (76% of their mean size, or 3.7 decades in a rate at 250 °C), and rev-vdW-DF2 by 0.30 eV (59%). A second check judged r²SCAN+rVV10's mean errors by pass marks that we fixed beforehand. Its measurements are mostly of small molecules, and its desorptions mostly of weakly bound ones, near 200 K. The 55 free-energy barriers to desorption from metals were 22% off, mostly too high, which passes, but is no better than guessing one value for all (rev-vdW-DF2 was 30% off, mostly too low, and misses). Without Au and Ag r²SCAN+rVV10's error is 32%, which would miss. The 31 on bare oxides and graphite were 18% off, which passes (rev-vdW-DF2 was 29% off, and misses). The 20 prefactors of desorption were 1.5 decades off, mostly too high, which only just passes, but is no better than guessing one value for all. The 16 free-energy barriers to a first reaction on metals were 26% off, mostly too low, which misses (rev-vdW-DF2 was 26% off, mostly too low, and misses). The 14 free-energy barriers to a layer's decomposition on metals were 51% off, mostly too high, which misses, and is no better than guessing one value for all (rev-vdW-DF2 was 50% off, and misses). The worst was four times too high, in a perfect layer that left its fragments no free site, and 3 more layers gave no value. The 10 chances that a precursor reacts at a collision were 4.2 decades off, too high in 8, which misses, and is no better than guessing one value for all (rev-vdW-DF2 was 4.0 decades off, too high in 8, and misses). About half of those references are our estimates from the dose that saturates a face, whereas the calculation is for its best site. The 12 chances that H₂ or CH₄ reacts at a collision with a metal were 1.6 decades off, too high in 12, which passes (rev-vdW-DF2 was 1.0 decades off, too high in 10, and passes). The 43 full layers' densities were 27% off, which misses. On metals the outcome was right for 42 of 43 molecules that react on heating, and 18 of 27 that leave whole, which misses. Another 5 of its slowest cases hadn't ended. No rate was checked for a precursor of Mo, Ru or Hf, on a native oxide, or for any precursor on a layer.", "In r²SCAN+rVV10, 39 bound states moved by 0.02 eV on average (1% of the binding), and by 0.2 eV at most. The tops of 34 fastest reactions moved by 0.11 eV (11% of the barrier): four were lower by 0.1 to 0.5 eV, and three were higher, the worst by 0.8 and 1.2 eV. Once a slower reaction's top fell by 0.5 eV, which made it the fastest. Both searches share their potentials and their rules for sites, so they can miss the same path.", "Outside the rates, energies are electronic ones, extrapolated to no smearing, with no zero-point, thermal or entropy terms and no spin–orbit coupling. They hold for this slab and coverage, and the slab's size wasn't varied for this case.", "The face is one ideal slab, without steps, defects or impurities other than any that its description names, and it carries one such molecule in each cell.", "These are calculated steps on ideal slabs, and no forecast of whether or where a film grows, even where the methods agree. A rule that we built on such steps called 22 of 50 published cases of selective deposition rightly (44%), where always saying “no selectivity” gets 25."], "doubts": ["This is one patch of 1.2 nm² of one glass, whose sites differ from each other and from other patches'.", "Some of these results are doubtful; see the notes after them."], "binding": {"value": {"quantity": "adsorption energy, which is negative where it binds. With its sign turned it's the barrier to desorption, if none lies in the way of adsorption", "eV": {"r²SCAN+rVV10": -0.11, "HSE06-D3(BJ)": -0.14, "optB88-vdW": -0.14, "rev-vdW-DF2": -0.1, "ωB97M-V": -0.13}, "agreement": "The slab's 5 methods with dispersion agree on the sign, and span 0.04 eV, or 36% of r²SCAN+rVV10's value."}, "held_by": "no bond or hydrogen bond, going by distances", "shortest_distances_Å": {"its H to the face's H": 2.13}, "states": {"the surface alone": {"bonded_neighbours_Å": {"H96": "O82 0.96"}, "bader_charges_e": {"H96": 0.59}, "gap_eV": {"r²SCAN+rVV10": 2.74, "HSE06-D3(BJ)": 3.46}, "band_edges_from_the_vacuum_eV": {"r²SCAN+rVV10": {"highest_filled": -5.88, "lowest_empty": -3.14}, "HSE06-D3(BJ)": {"highest_filled": -6.23, "lowest_empty": -2.77}}, "dipole_e_Å": -0.23}, "the free molecule": {"bonded_neighbours_Å": {"H117": "H118 0.74", "H118": "H117 0.74"}, "bader_charges_e": {"H117": 0.0, "H118": 0.0}, "homo_lumo_gap_eV": {"r²SCAN+rVV10": 10.91, "HSE06-D3(BJ)": 11.49}}, "the bound molecule": {"bonded_neighbours_Å": {"H96": "O82 0.96", "H117": "H118 0.75", "H118": "H117 0.75"}, "bader_charges_e": {"H96": 0.59, "H117": -0.02, "H118": 0.02, "sum over the atoms from the gas": 0.0}, "gap_eV": {"r²SCAN+rVV10": 2.74, "HSE06-D3(BJ)": 3.46}, "dipole_e_Å": -0.23}}, "vibrations": {"method": "r²SCAN+rVV10, harmonic, with imaginary wavenumbers written as negative", "moving_atoms": "H2", "zero_point_energy_less_the_reactants_eV": 0.07, "wavenumbers_per_cm": [4339, 479, 290, 215, 172, 98]}, "positions_Å": "O82 14.16 10.69 16.70; H96 13.59 10.69 17.47; H117 11.93 10.02 18.87; H118 11.85 9.70 18.20"}, "reactions": [{"sort": "displacement of the fragment's CO", "equation": "Mo(CO)₅* + H₂ → Mo(CO)₄(H₂)* + CO", "reacting_bonds": {"where_the_path's_search_began": "at the grafted Mo", "bonds_to_form": ["Mo106–H118"], "bonds_to_break": ["Mo106–C111"], "pairs_that_the_search_drew_together": ["Mo106–H117"], "bonds_free_to_break_or_stay": ["H117–H118"]}, "outcome": "One saddle was found on the path.", "values": [{"quantity": "barrier, from the bound molecule to the highest saddle", "eV": {"r²SCAN+rVV10": 1.21, "HSE06-D3(BJ)": 1.17, "optB88-vdW": 1.21, "rev-vdW-DF2": 1.27, "ωB97M-V": 1.0}, "agreement": "The slab's 5 methods with dispersion span 0.27 eV, or 22% of r²SCAN+rVV10's value."}, {"quantity": "energy of the highest saddle, from the reactants apart", "eV": {"r²SCAN+rVV10": 1.1, "HSE06-D3(BJ)": 1.04, "optB88-vdW": 1.08, "rev-vdW-DF2": 1.17, "ωB97M-V": 0.87}, "agreement": "The slab's 5 methods with dispersion agree on the sign, and span 0.30 eV, or 27% of r²SCAN+rVV10's value."}, {"quantity": "reaction energy with all the products on the surface, from the reactants apart", "eV": {"r²SCAN+rVV10": 0.65, "HSE06-D3(BJ)": 0.57, "optB88-vdW": 0.7, "rev-vdW-DF2": 0.77, "ωB97M-V": 0.4}, "agreement": "The slab's 5 methods with dispersion agree on the sign, and span 0.37 eV, or 57% of r²SCAN+rVV10's value."}, {"quantity": "reaction energy with the by-product in the gas, from the reactants apart", "eV": {"r²SCAN+rVV10": 1.03, "HSE06-D3(BJ)": 1.01, "optB88-vdW": 1.12, "rev-vdW-DF2": 1.11, "ωB97M-V": 0.78}, "agreement": "The slab's 5 methods with dispersion agree on the sign, and span 0.34 eV, or 33% of r²SCAN+rVV10's value."}, {"quantity": "desorption energy of the by-product, which includes the surface's relaxation afterwards, with no barrier searched for", "eV": {"r²SCAN+rVV10": 0.38, "HSE06-D3(BJ)": 0.44, "optB88-vdW": 0.43, "rev-vdW-DF2": 0.33, "ωB97M-V": 0.39}, "agreement": "The slab's 5 methods with dispersion agree on the sign, and span 0.11 eV, or 29% of r²SCAN+rVV10's value."}], "notes": ["HSE06-D3(BJ)'s values are less sure, since the program warned of the path's end and the surface after the step (dispersion reference change)."], "states": [{"state": "the path's start", "is": "a minimum", "energy_eV": -0.07, "lengths_Å": {"Mo106–H118": 5.46, "Mo106–C111": 2.05, "Mo106–H117": 4.93, "H117–H118": 0.75}}, {"state": "the saddle", "is": "a saddle", "energy_eV": 1.1, "lengths_Å": {"Mo106–H118": 3.59, "Mo106–C111": 3.43, "Mo106–H117": 3.56, "H117–H118": 0.74}, "angles_deg": {"C111–Mo106–H118": 57, "H117–H118–Mo106": 82}, "imaginary_wavenumber_per_cm": 42, "bonded_neighbours_Å": {"Mo106": "C109 1.88, C115 1.96, C107 2.03, C113 2.05, O100 2.18", "C111": "O112 1.13", "H117": "H118 0.74", "H118": "H117 0.74"}, "bader_charges_e": {"Mo106": 1.47, "C111": 1.19, "H117": 0.0, "H118": 0.0}, "gap_eV": {"r²SCAN+rVV10": 2.37, "HSE06-D3(BJ)": 3.14}, "dipole_e_Å": 0.04, "other_bonds_since_the_reactants": "Hf73–O110 formed"}, {"state": "the path's end", "is": "a minimum", "energy_eV": 0.65, "lengths_Å": {"Mo106–H118": 2.04, "Mo106–C111": 5.15, "Mo106–H117": 2.04, "H117–H118": 0.78}, "bonded_neighbours_Å": {"Mo106": "C109 1.92, C115 1.96, C107 2.04, C113 2.06, H117 2.04, H118 2.04, O100 2.25", "C111": "O112 1.13", "H117": "H118 0.78, Mo106 2.04", "H118": "H117 0.78, Mo106 2.04"}, "bader_charges_e": {"Mo106": 1.45, "C111": 1.21, "H117": 0.0, "H118": -0.02}, "gap_eV": {"r²SCAN+rVV10": 2.93, "HSE06-D3(BJ)": 3.7}, "dipole_e_Å": 0.1, "other_bonds_since_the_reactants": "Hf73–O110 formed"}, {"state": "the surface after the step", "is": "a minimum", "lengths_Å": {"Mo106–H118": 2.05, "Mo106–H117": 2.04, "H117–H118": 0.78}, "bonded_neighbours_Å": {"Mo106": "C109 1.92, C115 1.96, C107 2.04, C113 2.06, H117 2.04, H118 2.05, O100 2.26", "H117": "H118 0.78, Mo106 2.04", "H118": "H117 0.78, Mo106 2.05"}, "bader_charges_e": {"Mo106": 1.45, "H117": -0.01, "H118": -0.01}, "gap_eV": {"r²SCAN+rVV10": 2.97, "HSE06-D3(BJ)": 3.72}, "band_edges_from_the_vacuum_eV": {"r²SCAN+rVV10": {"highest_filled": -5.62, "lowest_empty": -2.65}, "HSE06-D3(BJ)": {"highest_filled": -6.0, "lowest_empty": -2.29}}, "dipole_e_Å": 0.12, "other_bonds_since_the_reactants": "Hf73–O110 formed"}, {"state": "the leaving gas", "is": "a molecule of CO", "bonded_neighbours_Å": {"C111": "O112 1.13"}, "bader_charges_e": {"C111": 1.21}, "homo_lumo_gap_eV": {"r²SCAN+rVV10": 7.82, "HSE06-D3(BJ)": 9.19}}], "vibrations_at_its_top": {"method": "r²SCAN+rVV10, harmonic, with imaginary wavenumbers written as negative", "moving_atoms": "CH2O", "zero_point_energy_less_the_reactants_eV": -0.02, "wavenumbers_per_cm": [4393, 2175, 233, 160, 153, 130, 117, 91, 70, 62, 42, -41]}, "positions_Å": {"the saddle": "O100 7.04 7.18 17.31; Mo106 7.97 8.54 18.75; C107 6.17 9.25 19.39; C109 8.30 10.26 18.10; C111 8.57 5.16 18.84; O112 9.14 4.57 18.06; C113 9.91 7.95 18.46; C115 8.66 9.18 20.47; H117 5.98 6.64 21.02; H118 6.63 6.40 21.31", "the surface after the step": "O100 7.03 7.27 17.29; Mo106 7.98 8.52 18.91; C107 6.18 9.29 19.46; C109 8.31 10.22 18.08; C113 9.90 7.86 18.56; C115 8.72 9.34 20.53; H117 7.22 6.97 19.99; H118 7.93 6.69 19.82"}}], "other_sorts_that_were_searched": [{"sort": "displacement of the whole fragment from the face", "equation": "Mo(CO)₅* + H₂ → Mo(CO)₅(H₂), which leaves the face", "outcome": "DFT followed it, but its top, its product or its rate was unsound, so its values are left out. As calculated it wasn't clearly faster than those that are given, though it might be."}], "rates": {"about": "Rates are by transition-state theory, from each named method's energies on r²SCAN+rVV10's structures, with a value for each temperature. The spread is the range of the methods' logarithms. rev-vdW-DF2 and optB88-vdW are close kin, so their agreement shows little. Gases are ideal, with their translation, rigid rotation, symmetry number and spin. Calculated vibrations are r²SCAN+rVV10's harmonic ones, of the whole molecule and of the surface's light atoms that it engages. A small imaginary one counts as real, and any under 50 cm⁻¹ is raised to that. Every site is taken to cover 0.2 nm², to match the calculated one, to ignore its neighbours and to trap each molecule that strikes it while it's empty. Desorption follows from that by detailed balance. “At once” marks a constant over kT/h, about 10¹³ s⁻¹, where this theory fails and no spread is given. A reaction's rate is how fast an unreacted site is converted for good, if that were its only reaction. A product can fall back until its by-product leaves, or until a further step uses it up, which is assumed to take a second. Only the time that a site spends unreacted is counted, so a rate can exceed that step's. The rate includes the wait for a molecule, so it can't exceed the collisions, and methods that all reach that limit may still differ on the barrier. Tunnelling, other conformers and a weakly bound molecule's free gliding are left out, so the spread isn't the whole error. These are single steps on an ideal face, and not rates of growth.", "celsius": [150, 250, 350, 450], "gas_pressure_Pa": 10, "log10_collisions_with_a_site_per_second": [5.3, 5.2, 5.2, 5.1], "the_whole_molecule": {"vibrations": "calculated", "entropy_of_adsorption_J_per_mol_K_at_250_C_and_1_bar": -83, "desorption": {"log10_rate_constant_per_second": {"r²SCAN+rVV10": ["at once", "at once", "at once", "at once"], "rev-vdW-DF2": ["at once", "at once", "at once", "at once"], "optB88-vdW": [12.8, 12.9, 13.0, 13.0], "HSE06-D3(BJ)": [12.8, 12.9, 13.0, 13.0], "ωB97M-V": [12.9, 13.0, 13.1, 13.1]}}, "log10_share_of_sites_taken_if_it_did_not_react": {"r²SCAN+rVV10": [-7.9, -8.0, -8.0, -8.1], "rev-vdW-DF2": [-8.0, -8.0, -8.1, -8.1], "optB88-vdW": [-7.6, -7.7, -7.8, -7.9], "HSE06-D3(BJ)": [-7.6, -7.7, -7.8, -7.9], "ωB97M-V": [-7.7, -7.8, -7.9, -7.9], "spread": [0.4, 0.3, 0.3, 0.2]}}, "reactions": [{"equation": "Mo(CO)₅* + H₂ → Mo(CO)₄(H₂)* + CO", "vibrations": "calculated", "over_its_transition_state_from_the_bound_molecule": {"log10_prefactor_per_second_at_250_C": 15.4, "arrhenius_activation_energy_eV_at_250_C": {"r²SCAN+rVV10": 1.2, "rev-vdW-DF2": 1.26, "optB88-vdW": 1.2, "HSE06-D3(BJ)": 1.16, "ωB97M-V": 0.99}, "log10_rate_constant_per_second": {"r²SCAN+rVV10": [1.2, 3.9, 5.8, 7.1], "rev-vdW-DF2": [0.5, 3.3, 5.3, 6.7], "optB88-vdW": [1.1, 3.9, 5.7, 7.1], "HSE06-D3(BJ)": [1.6, 4.2, 6.0, 7.3], "ωB97M-V": [3.7, 5.9, 7.5, 8.6], "spread": [3.2, 2.6, 2.2, 1.9]}}, "log10_reverse_rate_constant_per_second": {"r²SCAN+rVV10": [10.4, 11.3, 12.0, 12.5], "rev-vdW-DF2": [11.0, 11.9, 12.4, 12.9], "optB88-vdW": [11.2, 12.0, 12.5, 12.9], "HSE06-D3(BJ)": [10.1, 11.1, 11.8, 12.3], "ωB97M-V": [10.0, 11.1, 11.8, 12.3], "spread": [1.2, 0.9, 0.7, 0.6]}, "desorption_of_its_by_product": {"log10_prefactor_per_second_at_250_C": 14.4, "arrhenius_activation_energy_eV_at_250_C": {"r²SCAN+rVV10": 0.29, "rev-vdW-DF2": 0.24, "optB88-vdW": 0.34, "HSE06-D3(BJ)": 0.35, "ωB97M-V": 0.29}, "log10_rate_constant_per_second": {"r²SCAN+rVV10": [11.0, 11.7, 12.1, 12.4], "rev-vdW-DF2": [11.5, 12.1, 12.4, 12.7], "optB88-vdW": [10.4, 11.2, 11.7, 12.0], "HSE06-D3(BJ)": [10.3, 11.1, 11.6, 12.0], "ωB97M-V": [10.9, 11.6, 12.0, 12.3], "spread": [1.2, 1.0, 0.8, 0.7]}}, "log10_chance_that_a_colliding_molecule_reacts_before_it_leaves": {"r²SCAN+rVV10": [-12.1, -9.5, -7.7, -6.5], "rev-vdW-DF2": [-12.9, -10.1, -8.3, -7.0], "optB88-vdW": [-12.5, -9.9, -8.2, -6.9], "HSE06-D3(BJ)": [-11.5, -9.0, -7.4, -6.2], "ωB97M-V": [-9.3, -7.2, -5.8, -4.8], "spread": [3.6, 2.9, 2.5, 2.2]}, "log10_rate_per_site_per_second": {"r²SCAN+rVV10": [-6.8, -4.3, -2.5, -1.3], "rev-vdW-DF2": [-7.6, -4.9, -3.1, -1.8], "optB88-vdW": [-7.3, -4.7, -3.0, -1.8], "HSE06-D3(BJ)": [-6.2, -3.8, -2.2, -1.0], "ωB97M-V": [-4.0, -2.0, -0.6, 0.4], "spread": [3.6, 2.9, 2.5, 2.2]}}]}, "notes_on_the_results": {"doubts": ["The fragment is taken as given. By r²SCAN+rVV10 at 250 °C and 10 Pa it forms at 10^-3.9 s⁻¹ for each site.", "D3's coefficients for Mo switch near these structures, by a step of about 0.09 eV for each such atom, so HSE06-D3(BJ)'s values are less sure."]}, "run_times": ["r²SCAN+rVV10 relaxation, with the learned potential PET-MAD choosing the steps, 10 runs (105 to 118 atoms): 58 to 726 s each on 16 vCPUs (AMD EPYC, Intel Xeon).", "r²SCAN+rVV10 single point, with a search for lower electronic states, 16 runs (105 to 118 atoms): 91 to 412 s each on 16 vCPUs (AMD EPYC, Intel Xeon).", "r²SCAN+rVV10 relaxation of a molecule in the DFT code, with the learned potential PET-MAD choosing the steps, 3 runs (2 to 13 atoms): 13 to 342 s each on 8 vCPUs (AMD EPYC, Intel Xeon).", "r²SCAN+rVV10 single point of a molecule in the DFT code, with a search for lower electronic states, 3 runs (2 to 13 atoms): 18 to 194 s each on 8 vCPUs (AMD EPYC, Intel Xeon).", "search for the step's paths with the learned potential PET-MAD and D3(BJ), 2 runs (118 atoms): 4,299 to 5,798 s each on 16 vCPUs (AMD EPYC, Intel Xeon).", "first guesses at the step's saddles with the learned potential PET-MAD and D3(BJ), 2 runs (118 atoms): 429 to 610 s each on 16 vCPUs (AMD EPYC).", "searches for saddles and their ends with a learned potential, and not DFT, 6 runs (118 atoms): 27 to 435 s each on one shared H100.", "turning groups about their bonds, with no energies, 2 runs: 2 to 3 s each on 4 vCPUs (AMD EPYC).", "checks of the proposed structures with the learned potential PET-MAD and D3(BJ), 2 runs (118 atoms): 247 to 336 s each on 8 vCPUs (AMD EPYC).", "r²SCAN+rVV10 search for saddles and their ends in the DFT code, with the learned potential PET-MAD choosing the steps (118 atoms): 2,193 s on 16 vCPUs (AMD EPYC).", "anneals by molecular dynamics, and relaxations with a learned potential, and not DFT, 2 runs (105 to 116 atoms): 76 to 92 s each on one shared H100.", "rev-vdW-DF2 single point of a molecule in the DFT code, with a search for lower electronic states, 3 runs (2 to 13 atoms): 9 to 112 s each on 8 vCPUs (AMD EPYC, Intel Xeon).", "optB88-vdW single point of a molecule in the DFT code, with a search for lower electronic states, 3 runs (2 to 13 atoms): 10 to 114 s each on 8 vCPUs (AMD EPYC, Intel Xeon).", "HSE06-D3(BJ) single point of a molecule in the DFT code, with a search for lower electronic states, 2 runs (2 atoms): 9 to 10 s each on 8 vCPUs (AMD EPYC).", "ωB97M-V single point of a molecule in the DFT code, with a search for lower electronic states, 2 runs (2 atoms): 23 to 25 s each on 8 vCPUs (AMD EPYC).", "rev-vdW-DF2 single point, with a search for lower electronic states (116 atoms): 69 s on 16 vCPUs (AMD EPYC).", "optB88-vdW single point, with a search for lower electronic states (116 atoms): 54 s on 16 vCPUs (AMD EPYC).", "HSE06-D3(BJ) single point, with a search for lower electronic states (116 atoms): 23 s on one H100.", "ωB97M-V single point, with a search for lower electronic states (116 atoms): 57 s on one H100.", "rev-vdW-DF2 single points on 4 structures in the DFT code, with a search for lower electronic states, 2 runs (118 atoms): 247 to 266 s each on 16 vCPUs (AMD EPYC).", "optB88-vdW single points on 4 structures in the DFT code, with a search for lower electronic states, 2 runs (118 atoms): 335 to 817 s each on 16 vCPUs (Intel Xeon).", "HSE06-D3(BJ) single points on 4 structures in the DFT code, with a search for lower electronic states (118 atoms): 83 s on one H100.", "ωB97M-V single points on 4 structures in the DFT code, with a search for lower electronic states (118 atoms): 217 s on one H100.", "r²SCAN+rVV10 search for saddles and their ends in the DFT code, with the learned potential PET-MAD choosing the steps (118 atoms): 1,197 s on 32 vCPUs (AMD EPYC).", "HSE06-D3(BJ) single point of a molecule in the DFT code, with a search for lower electronic states (13 atoms): 95 s on 16 vCPUs (AMD EPYC).", "ωB97M-V single point of a molecule in the DFT code, with a search for lower electronic states (13 atoms): 103 s on 16 vCPUs (AMD EPYC).", "HSE06-D3(BJ) single points on 4 structures in the DFT code, with a search for lower electronic states (118 atoms): 4,171 s on 16 vCPUs (Intel Xeon).", "ωB97M-V single points on 4 structures in the DFT code, with a search for lower electronic states (118 atoms): 19,021 s on 16 vCPUs (Intel Xeon).", "r²SCAN+rVV10 force constants by finite differences in the DFT code, 12 runs (105 to 118 atoms): 143 to 3,101 s each on 16 vCPUs (AMD EPYC, Intel Xeon).", "r²SCAN+rVV10 force constants by finite differences in the DFT code, 3 runs (2 to 13 atoms): 25 to 580 s each on 8 vCPUs (AMD EPYC)."]}